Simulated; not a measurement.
{"formula": "Mg2Pd3Ag", "space_group": "P-3m1", "property": "optical response and colour of a metal", "method": {"name": "r²SCAN", "program": "dft", "known_error": "In our tests on 21 metals, its reflectance near 633 nm missed the measured one by 4 percentage points in the median, but by 19 to 28 in copper, TiN and AuAl₂, and in an earlier test by 38 in VN."}, "notes": ["The spectrum is that of independent particles, without local fields or spin–orbit coupling. The free electrons' damping isn't calculated, but taken as 0.1 eV. The transitions between bands are smeared by 0.1 eV, and their lifetimes, which would smooth peaks and dips, are left out.", "A reflectance is a flat surface's at normal incidence, and the colour is that of its mirror reflection in daylight. They and ε are means over polarisations. The film is free-standing and has that mean ε, and the sunlight is AM1.5G. The sphere is far smaller than the wavelength, and a value for a range is a mean over photon energy.", "The lowest plasmon is taken as the first energy at which ε₁ rises through zero with an ε₂ under 2, or under 5 if that zero is sharp."], "values": {"unscreened_plasma_energy_of_free_electrons_eV": 5.46, "least_unscreened_plasma_energy_over_polarisations_eV": 4.86, "polarisation_of_plasmon_and_onset": "across c", "lowest_plasmon_eV": null, "interband_onset_eV": null, "reflectance_percent": {"450 nm": 55, "550 nm": 59, "633 nm": 61, "650 nm": 62}, "permittivity_at_633_nm": {"ε1": -7.5, "ε2": 12}, "interband_ε2": {"0.5 eV": 74, "0.75 eV": 48, "1 eV": 29, "1.25 eV": 18, "1.5 eV": 14, "2 eV": 12, "3 eV": 7.7, "5 eV": 4.0}, "plasmonic_quality_−ε1/ε2_at_633_nm": 0.61, "colour_CIELAB": {"L*": 81, "a*": -1, "b*": 4, "C*": 4}, "sunlight_absorbed_by_an_opaque_piece_percent": 31, "daylight_through_a_10_nm_film_percent": 33, "width_of_hyperbolic_range_eV": 0.0, "absorption_of_a_small_sphere_in_water_um2_per_um3": {"400 to 700 nm": 25, "700 to 1350 nm": 4.8}, "mean_interband_ε2_from_800_to_2500_nm": 33}, "structure": {"cell": {"a": 4.458, "c": 5.483}, "sites": [["Mg", "2d", "1/3", "2/3", 0.1811], ["Pd", "1a", 0, 0, 0], ["Pd", "2d", "1/3", "2/3", 0.6846], ["Ag", "1b", 0, 0, 0.5]], "relaxed_in": "r²SCAN", "starting_structure": "a guess, made by putting other elements into another crystal's structure, and relaxing or resizing it with learned potentials"}, "ground_state": {"method": "r²SCAN", "program": "dft", "energy_above_hull_meV_per_atom": 1, "magnetic_order": "none"}, "notes_on_the_results": {"notes": ["The free electrons' plasma energy is 5.46 eV (5.7 across c and 4.9 along c). The plasmon is given for light polarised across c, where the crystal conducts best. That polarisation's ε₁ first rises through zero at 6.67 eV, but with an ε₂ of 2.3 that is too damped to count as a plasmon. With such a loss a zero counts only if its width is under a fifth of its energy, and this one's width is more than that energy. That polarisation has no plasmon up to 24 eV.", "For light polarised across c, the ε₂ of the transitions between bands is already over 1 at 0.3 eV, the lowest energy that is looked at, so no onset is given.", "At 633 nm, depending on the polarisation, it reflects 60% across c and 63% along c, a contrast of 3 points.", "The absorption of a small sphere of it in water has no strong, clear peak between 0.5 and 5 eV, but rises to 114 μm² per μm³ by 5 eV. The sphere's plasmon needs ε₁ near −3.5 and a small ε₂.", "From 6.67 eV to 6.78 eV, ε₁ is negative for one polarisation and positive for another. But to count as hyperbolic it has to be larger in size than ε₂ in both, and no such range is 0.05 eV wide. Within that stretch it comes nearest at 6.73 eV, where ε is 0.04 + 2.2i across c and −0.05 + 2.3i along c."]}, "run_times": {"this_property": ["r²SCAN single point with independent-particle optics (6 atoms, 800 k-points, 93 bands, k·p interpolation between the k-points): 69 s on 4 vCPUs (AMD EPYC)."]}}